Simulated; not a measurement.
{"formula": "MgRhCu2", "space_group": "P4/mmm", "property": "relaxed structure and formation energy", "method": {"name": "r²SCAN", "program": "dft", "known_error": "On alloys and other crystals with few anions or none in our tests, it missed measured formation enthalpies by 0.05 eV per atom and volumes by 1.5% on average. Its competing phases and elements may have used any of our builds. Put on one zero, their energies agreed within 0.13 meV per atom in nine of ten, but about one magnetic run in fifty ended in another state."}, "notes": ["A learned potential took the relaxation's first steps, and DFT finished it. No distortion of lower symmetry was looked for, except any that an order of spins or orbitals brings, so the crystal may be unstable against one.", "The hull is built from a list of measured and predicted phases of these elements, in the same method. Most of those were relaxed by a learned potential and then loosely by DFT, which in a few left the potential's cell as it was.", "In our tests the cohesive energies of 22 transition metals missed by 0.4 eV per atom on average, and a compound carries its elements' errors in proportion.", "The states at the Fermi level are averaged over about 0.1 eV.", "The formation energy is relative to hcp Mg, fcc Rh and fcc Cu.", "Our list of phases has no other structure of this formula, so none was compared."], "structure": {"cell": {"a": 3.702, "c": 3.861}, "sites": [["Mg", "1a", 0, 0, 0], ["Rh", "1c", 0.5, 0.5, 0], ["Cu", "2e", 0, 0.5, 0.5]], "relaxed_in": "r²SCAN", "before_relaxation": {"source": "a calculated one from the Alexandria database", "space_group": "P4/mmm", "cell": {"a": 3.761, "c": 3.88}, "sites": [["Mg", "1a", 0, 0, 0], ["Rh", "1c", 0.5, 0.5, 0], ["Cu", "2e", 0, 0.5, 0.5]]}}, "values": {"formation_energy_eV_per_atom": -0.188, "energy_above_hull_meV_per_atom": 46, "cohesive_energy_eV_per_atom": 3.92, "band_gap_eV": 0.0, "states_at_fermi_level_per_eV_per_atom": 0.53, "unenhanced_sommerfeld_coefficient_mJ_per_K2_per_mol_of_atoms": 1.25, "density_g_per_cm3": 7.98, "volume_Å3_per_atom": 13.23, "magnetic_order": "none", "dimensions_of_bonding": 3, "is_polar": false, "nearest_neighbours_Å": {"Cu–Cu": 2.62, "Mg–Rh": 2.62}, "neighbours": {"Mg": "4 Rh at 2.62 Å and 8 Cu at 2.67 Å [cuboctahedron]", "Rh": "4 Mg at 2.62 Å and 8 Cu at 2.67 Å [cuboctahedron]", "Cu": "4 Cu at 2.62 Å, 4 Mg at 2.67 Å and 4 Rh at 2.67 Å [cuboctahedron]"}, "shortest_distances_of_other_pairs_Å": {"Mg–Mg": 3.7, "Rh–Rh": 3.7}, "lowest_mixture_of_other_formulas": [{"formula": "MgRh", "space_group": "Pm-3m", "share_of_atoms": 0.5, "formation_energy_eV_per_atom": -0.467, "structure_is_from": "the Materials Project"}, {"formula": "Cu", "share_of_atoms": 0.5}], "energy_above_that_mixture_meV_per_atom": 46}, "notes_on_the_results": {"notes": ["No lower state came from starting with parallel or opposed spins."]}, "run_times": {"relaxation_and_ground_state": ["The learned potential PET-MAD, first guess at the structure, which DFT may not use (4 atoms): 9 s on 4 vCPUs (Intel Xeon).", "r²SCAN single point, 11 runs: from 5 s (4 atoms, 144 k-points, spin-polarised) to 14 s (8 atoms, 320 k-points, spin-polarised, light settings) on 4 vCPUs (AMD EPYC), summing to 88 s.", "r²SCAN relaxation (4 atoms, 686 k-points, 4 steps): 9 s on 4 vCPUs (AMD EPYC).", "r²SCAN relaxation (4 atoms, 3,888 k-points, 6 steps): 11 s on 16 vCPUs (AMD EPYC).", "r²SCAN single point with band energies (4 atoms, 810 k-points, bands at 354 k-points): 9 s on 4 vCPUs (AMD EPYC).", "Together these used 11 vCPU-minutes."]}}